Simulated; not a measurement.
{"formula": "La3HfP5", "space_group": "P6_3/mcm", "property": "optical response and colour of a metal", "method": {"name": "r²SCAN", "program": "dft", "known_error": "In our tests on 21 metals, its reflectance near 633 nm missed the measured one by 4 percentage points in the median, but by 19 to 28 in copper, TiN and AuAl₂, and in an earlier test by 38 in VN."}, "notes": ["The spectrum is that of independent particles, without local fields or spin–orbit coupling. The free electrons' damping isn't calculated, but taken as 0.1 eV. The transitions between bands are smeared by 0.1 eV, and their lifetimes, which would smooth peaks and dips, are left out.", "A reflectance is a flat surface's at normal incidence, and the colour is that of its mirror reflection in daylight. They and ε are means over polarisations. The film is free-standing and has that mean ε, and the sunlight is AM1.5G. The sphere is far smaller than the wavelength, and a value for a range is a mean over photon energy.", "r²SCAN misplaces the f levels of La, so the transitions from or to them are unreliable.", "The lowest plasmon is taken as the first energy at which ε₁ rises through zero with an ε₂ under 2, or under 5 if that zero is sharp. The strongest peak of energy loss can lie far higher. Over 8 eV ε₁ often grazes zero, so the plasmon can be many eV wide, and another zero could have counted. Its energy hasn't been tested against measurement."], "values": {"unscreened_plasma_energy_of_free_electrons_eV": 3.44, "least_unscreened_plasma_energy_over_polarisations_eV": 2.01, "polarisation_of_plasmon_and_onset": "along c", "lowest_plasmon_eV": 15.26, "interband_onset_eV": null, "reflectance_percent": {"450 nm": 42, "550 nm": 44, "633 nm": 42, "650 nm": 42}, "permittivity_at_633_nm": {"ε1": 13, "ε2": 12}, "interband_ε2": {"0.5 eV": 24, "0.75 eV": 11, "1 eV": 3.8, "1.25 eV": 4.2, "1.5 eV": 7.1, "2 eV": 13, "3 eV": 14, "5 eV": 11}, "colour_CIELAB": {"L*": 71, "a*": 0, "b*": 1, "C*": 1}, "sunlight_absorbed_by_an_opaque_piece_percent": 56, "daylight_through_a_10_nm_film_percent": 30, "width_of_hyperbolic_range_eV": 0.22, "absorption_of_a_small_sphere_in_water_um2_per_um3": {"400 to 700 nm": 11, "700 to 1350 nm": 5.3}, "mean_interband_ε2_from_800_to_2500_nm": 8.2}, "structure": {"cell": {"a": 8.808, "c": 5.986}, "sites": [["La", "6g", 0.3842, 0, 0.25], ["Hf", "2b", 0, 0, 0], ["P", "4d", "1/3", "2/3", 0], ["P", "6g", 0.754, 0, 0.25]], "relaxed_in": "r²SCAN", "starting_structure": "a guess, made by putting other elements into another crystal's structure, and relaxing or resizing it with learned potentials"}, "ground_state": {"method": "r²SCAN", "program": "dft", "energy_above_hull_meV_per_atom": 95, "magnetic_order": "none"}, "notes_on_the_results": {"notes": ["The free electrons' plasma energy is 3.44 eV (2.0 across c and 5.2 along c). The plasmon is given for light polarised along c, where the crystal conducts best. That polarisation's ε₁ first rises through zero at 1.52 eV, but with an ε₂ of 9.4 that is too damped to count as a plasmon. The lowest zero that is sharp, or has little loss, is the plasmon at 15.26 eV.", "Up to 8 eV, the mean ε₂ of the transitions between bands has a local peak of 15 at 2.2 eV. For light polarised along c, the ε₂ of the transitions between bands is already over 1 at 0.3 eV, the lowest energy that is looked at, so no onset is given. A clear window, in which it stays under 1 just above the plasmon, is looked for only where the plasmon lies under 5 eV.", "At 633 nm, depending on the polarisation, it reflects 44% across c and 39% along c, a contrast of 5 points.", "Between 0.5 and 5 eV, a small sphere of it in water absorbs with its most prominent peak at 0.85 eV, where its cross-section for each volume is 6.8 μm² per μm³ and ε is 0.66 + 7.1i for the polarisation that absorbs most. By 5 eV that cross-section has risen further, to 45. The sphere's plasmon needs ε₁ near −3.5 and a small ε₂.", "From 0.94 eV to 1.16 eV the crystal is hyperbolic: ε₁ is negative for one polarisation and positive for another, and in both larger in size than ε₂. The loss matters least at 0.98 eV, where ε is 5.8 + 2.8i across c and −19 + 10i along c. Its lower end is set by the positive ε₁, and just beyond it ε is 3.8 + 3.8i across c. Its upper end is set by the negative ε₁, and just beyond it ε is −8.6 + 9.0i along c."]}, "run_times": {"this_property": ["r²SCAN single point with independent-particle optics (18 atoms, 200 k-points, 281 bands, k·p interpolation between the k-points): 3.9 min on 4 vCPUs (AMD EPYC)."]}}